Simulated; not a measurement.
{"series": "Ge adatoms on faces of Cu", "what_changes": "the face", "about": "These values are gathered from the members' own records, and the series may have further members that aren't given here. A pair of members is compared in the methods that have both. The methods disagree on it if two put it in opposite orders, each by more than any stated margin, and it's otherwise too close to tell if one is within that margin. Signs are counted likewise. A percentage is null where the mean size is within the margin. Agreement between methods doesn't show that they're right.", "quantities": [{"quantity": "barrier for hopping, in the easiest direction, in eV", "methods_and_checks": ["Plane-wave PAW in the DFT code. Sites and paths were searched on a learned potential that was corrected to each member's first method, and were converged in every semilocal one, while any hybrid's values are single points. A barrier for hopping is the highest saddle on the lowest route that was found from the adatom's lowest site to a copy of it, less that site's energy. On flat faces, mostly of metals, r²SCAN+rVV10's barriers have a median error of 26% against 87 measurements, which misses our mark of 20%."], "members": [{"member": "Cu(100)", "r²SCAN+rVV10": 0.743, "PBEsol": 0.727, "RPBE": 0.635}, {"member": "Cu(110)", "r²SCAN+rVV10": 0.312, "PBEsol": 0.305, "RPBE": 0.27}, {"member": "Cu(111)", "r²SCAN+rVV10": 0.067, "PBEsol": 0.067, "RPBE": 0.061}], "agreement": {"margin": 0.02, "all methods": {"on_each_member's_sign": {"agree": 3, "disagree": 0}, "on_each_pair's_order": {"agree": 3, "disagree": 0}}, "PBEsol against r²SCAN+rVV10": {"on_each_member's_sign": {"agree": 3, "disagree": 0}, "on_each_pair's_order": {"agree": 3, "disagree": 0}, "mean_difference": -0.00767, "mean_absolute_difference_as_percent_of_the_mean_size": 2.0, "mean_absolute_difference_in_changes_between_members_as_percent_of_their_mean_size": 2.4}, "RPBE against r²SCAN+rVV10": {"on_each_member's_sign": {"agree": 3, "disagree": 0}, "on_each_pair's_order": {"agree": 3, "disagree": 0}, "mean_difference": -0.052, "mean_absolute_difference_as_percent_of_the_mean_size": 13.9, "mean_absolute_difference_in_changes_between_members_as_percent_of_their_mean_size": 15.1}}}, {"quantity": "barrier for exchange with a surface atom, in eV", "methods_and_checks": ["Plane-wave PAW in the DFT code. Sites and paths were searched on a learned potential that was corrected to each member's first method, and were converged in every semilocal one, while any hybrid's values are single points. In an exchange the adatom takes a surface atom's place, and that atom becomes the adatom. On flat faces, mostly of metals, r²SCAN+rVV10's barriers have a median error of 26% against 87 measurements, which misses our mark of 20%."], "members": [{"member": "Cu(100)", "r²SCAN+rVV10": 0.783, "PBEsol": 0.764, "RPBE": 0.641}, {"member": "Cu(110)", "r²SCAN+rVV10": 0.401, "PBEsol": 0.382, "RPBE": 0.327}], "agreement": {"margin": 0.02, "all methods": {"on_each_member's_sign": {"agree": 2, "disagree": 0}, "on_each_pair's_order": {"agree": 1, "disagree": 0}}, "PBEsol against r²SCAN+rVV10": {"on_each_member's_sign": {"agree": 2, "disagree": 0}, "on_each_pair's_order": {"agree": 1, "disagree": 0}, "mean_difference": -0.019, "mean_absolute_difference_as_percent_of_the_mean_size": 3.2, "mean_absolute_difference_in_changes_between_members_as_percent_of_their_mean_size": 0.0}, "RPBE against r²SCAN+rVV10": {"on_each_member's_sign": {"agree": 2, "disagree": 0}, "on_each_pair's_order": {"agree": 1, "disagree": 0}, "mean_difference": -0.108, "mean_absolute_difference_as_percent_of_the_mean_size": 18.2, "mean_absolute_difference_in_changes_between_members_as_percent_of_their_mean_size": 17.8}}}, {"quantity": "adsorption energy, in eV", "methods_and_checks": ["Plane-wave PAW in the DFT code. Sites and paths were searched on a learned potential that was corrected to each member's first method, and were converged in every semilocal one, while any hybrid's values are single points. An adsorption energy is from the clean slab and the free atom, and is negative where the atom binds. Against 26 measured adsorption energies of metal atoms, nearly all on metals, r²SCAN+rVV10's median error is 26% (0.53 eV; always guessing the measured median gives 15%), and it binds too strongly in 21. That misses our mark of 10%."], "members": [{"member": "Cu(100)", "r²SCAN+rVV10": -4.448, "PBEsol": -4.588, "RPBE": -3.598}, {"member": "Cu(110)", "r²SCAN+rVV10": -4.783, "PBEsol": -4.925, "RPBE": -3.877}, {"member": "Cu(111)", "r²SCAN+rVV10": -3.788, "PBEsol": -3.943, "RPBE": -3.056}], "agreement": {"margin": 0.02, "all methods": {"on_each_member's_sign": {"agree": 3, "disagree": 0}, "on_each_pair's_order": {"agree": 3, "disagree": 0}}, "PBEsol against r²SCAN+rVV10": {"on_each_member's_sign": {"agree": 3, "disagree": 0}, "on_each_pair's_order": {"agree": 3, "disagree": 0}, "mean_difference": -0.146, "mean_absolute_difference_as_percent_of_the_mean_size": 3.4, "mean_absolute_difference_in_changes_between_members_as_percent_of_their_mean_size": 1.5}, "RPBE against r²SCAN+rVV10": {"on_each_member's_sign": {"agree": 3, "disagree": 0}, "on_each_pair's_order": {"agree": 3, "disagree": 0}, "mean_difference": 0.829, "mean_absolute_difference_as_percent_of_the_mean_size": 19.1, "mean_absolute_difference_in_changes_between_members_as_percent_of_their_mean_size": 17.5}}}]}